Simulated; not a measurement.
{"formula": "BaPt4Ge4", "space_group": "I4/m", "property": "electric field gradients and quadrupole couplings", "method": {"name": "r²SCAN", "program": "dft", "known_error": "These runs use's own PAW data, which differ from the ground state's."}, "notes": ["The gradients are for atoms at rest. Vzz is the tensor's principal value of largest size. A coupling is the size of eQVzz/h, for the isotope's tabulated quadrupole moment Q (Stone, IAEA, INDC(NDS)-0833, 2021).", "Spin–orbit coupling is left out, which can move the gradients at and beside Pt. In our tests it moved some heavy elements' by next to nothing, and Bi's in Bi₂Se₃ by over half.", "We haven't compared a gradient at Pt with measurement, so the known error doesn't cover it."], "caution": "Some of these results are doubtful; see the notes after them.", "values": {"sites": {"Ba": {"Vzz_1e21_V_per_m2": 10.5, "asymmetry": 0.0, "isotope": "137Ba", "quadrupole_coupling_size_MHz": 60.2, "highest_NQR_line_MHz": 30.1}, "Pt": {"Vzz_1e21_V_per_m2": 20.2, "asymmetry": 0.2, "Vzz_axis": "at right angles to c"}, "Ge": {"Vzz_1e21_V_per_m2": 9.3, "asymmetry": 0.19, "isotope": "73Ge", "quadrupole_coupling_size_MHz": 44.1, "highest_NQR_line_MHz": 7.32}}}, "structure": {"cell": {"a": 8.743, "c": 4.762}, "sites": [["Ba", "2a", 0, 0, 0], ["Pt", "8h", 0.1899, 0.3385, 0], ["Ge", "8h", 0.127, 0.614, 0]], "relaxed_in": "r²SCAN", "starting_structure": "a calculated one, made by putting other elements into a structure from the Materials Project or the Crystallography Open Database and relaxing it with the learned potential PET-OMat"}, "ground_state": {"method": "r²SCAN", "program": "dft", "energy_above_hull_meV_per_atom": 23, "magnetic_order": "none"}, "notes_on_the_results": {"notes": ["By Löwdin's projections in the DFT code, Pt's d orbitals hold 9.02 electrons, and dxy + dx²−y² − (dxz + dyz)/2 − dz² is −0.24, with z along the axis of Vzz. These counts move charge from anions to cations, so they compare only between sites with like neighbours, and to about 0.03 electron. A positive imbalance makes Vzz more positive, but uneven p orbitals, which aren't counted, often outweigh it.", "The gradient at Pt is what is left of large parts that cancel.", "At Ba and Ge, a coarser mesh of k-points may change the gradient by up to a quarter, or by 0.04 × 10²¹ V/m² where it is small.", "The remaining notes are on the crystal's structure and ground state.", "The crystal's relaxation began in space group I4 with 9 atoms in the primitive cell, and ended within 0.03 Å of the higher symmetry of space group I4/m."]}, "run_times": {"this_property": ["r²SCAN single point with electric field gradients (9 atoms, 2,592 k-points): 82 s on 16 vCPUs (Intel Xeon).", "r²SCAN single point with electric field gradients on a coarser k-mesh as a check (9 atoms, 1,215 k-points): 79 s on 4 vCPUs (Intel Xeon).", "r²SCAN single point (9 atoms, 648 k-points): 70 s on 4 vCPUs (AMD EPYC).", "Together these used 32 vCPU-minutes."]}}